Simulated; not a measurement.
{"formula": "Ba2NH", "space_group": "R-3m", "property": "point defect", "of": {"defect": "N vacancy"}, "method": {"name": "HSE06 supercell at one k-point, with the atoms held where r²SCAN left them after a search in PBEsol, and corrected for its size", "program": "VASP 6.6.1, with our DFT code for the band gap and the permittivities, and pydefect 0.10.1 for the correction", "known_error": "Seven anion vacancies' levels were 0.5 eV from measured ones on average."}, "notes": ["Charges from +3 to +1 were calculated, in a supercell of 48 atoms whose images lie 10.8 Å apart. There, at one mean-value k-point, away from Γ, VASP relaxed five defect structures with PBEsol, and then, with r²SCAN, the best at each charge that the defect held. A relaxation stops, often at its first step in the second functional, once it is predicted to gain under 4 meV more in the first or 8 meV in the second, and that gain is counted. One that runs out of steps may have up to 50 meV left. The size correction (after Kumagai and Oba) uses a static permittivity of 15 to 105 by axis.", "The remaining notes are on the crystal's structure and ground state.", "A real form can lie above another if it is made at high pressure or temperature. DFT can also misrank two forms, as r²SCAN puts rutile above anatase, and hcp Co above bcc.", "The gap in r²SCAN is typically 20 to 30% too narrow, by our tests."], "caution": "Some of these results are doubtful; see the notes after them.", "structure": {"cell": {"a": 4.008, "c": 20.714}, "sites": [["Ba", "6c", 0, 0, 0.2609], ["N", "3a", 0, 0, 0], ["H", "3b", 0, 0, 0.5]], "relaxed_in": "r²SCAN", "starting_structure": "a measured one from the Crystallography Open Database"}, "values": {"host_band_gap_eV": 1.98, "stable_charges": [3, 2, 1, 0], "further_charges_may_be_stable": true, "transition_levels": [{"charges": "+3/+2", "above_valence_band_eV": 0.36, "below_conduction_band_eV": 1.62}, {"charges": "+2/+1", "above_valence_band_eV": 1.35, "below_conduction_band_eV": 0.63}, {"charges": "+1/0", "above_valence_band_eV": null, "below_conduction_band_eV": null}]}, "ground_state": {"method": "r²SCAN", "program": "our DFT code", "energy_above_hull_meV_per_atom": 13, "magnetic_order": "none"}, "notes_on_the_results": {"notes": ["VASP then ran HSE06 on three of the defect's structures and on the perfect cell, with the atoms held. Those are the states that were stable in r²SCAN or might become so, and the hybrid hasn't tested any other charge. The valence-band top is the perfect cell's highest level, moved by r²SCAN's step from its k-point to the true top, and the gap of 2.0 eV is HSE06's by our DFT code.", "As the Fermi level rises through the gap, the defect's charge goes from +3 to +2, then +1, then 0. (+3/+2) lies 0.36 eV above the valence-band top and 1.62 eV below the conduction-band bottom. (+2/+1) lies 1.35 eV above the valence-band top and 0.63 eV below the conduction-band bottom. (+1/0) isn't settled: at a charge of 0, its electron might trap itself in so polar a crystal, and no distortion that would trap it was calculated. It isn't known whether the defect can turn negative.", "Counting from the valence-band top, the study from r²SCAN's energies, in the same gap, has (+3/+2) at 0.43 eV; (+2/+1) at 1.45 eV; (+1/0) not settled.", "At a charge of +3, its 6 nearest Ba (at first 2.76 Å away) move about 0.3 Å outwards. At a charge of +2, with one unpaired electron and 85% of the atoms' spin on six Ba, its 6 nearest Ba (at first 2.76 Å away) move about 0.2 Å outwards. At a charge of +1, its 6 nearest Ba (at first 2.76 Å away) move about 0.15 Å outwards.", "The remaining notes are on the crystal's structure and ground state.", "The crystal lies 13 meV per atom above another structure of this formula, one from OQMD in space group P-3m1."]}, "run_times": {"this_property": ["Our DFT code, r²SCAN single point, 2 runs (4 atoms): 6 s (108 k-points) and 7 s (400 k-points) on 4 vCPUs (AMD EPYC).", "Our DFT code, HSE06 single point with band energies (4 atoms, 196 k-points, bands at 5 k-points): 43 s on 16 vCPUs (AMD EPYC).", "Our DFT code, r²SCAN single point with band energies (4 atoms, 196 k-points, bands at 4 k-points): 6 s on 4 vCPUs (AMD EPYC).", "Our DFT code, r²SCAN DFPT Γ-point phonons, permittivity and Born charges with their ground state (4 atoms, 196 k-points, further k-points of its own for the field's response): 27 s on 4 vCPUs (AMD EPYC).", "Our DFT code, r²SCAN DFPT Γ-point phonons with their ground state (4 atoms, 784 k-points): 12 s on 16 vCPUs (AMD EPYC).", "pydefect, finite-size charge corrections, 11 runs: 2 to 4 s each on 4 vCPUs, summing to 28 s.", "Its runs, timed or not, include those on the perfect crystal, and the semilocal search for the defect's structures."]}}